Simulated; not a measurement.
{"formula": "C11H12N2O4S", "space_group": "P-1", "property": "electric field gradients and quadrupole couplings", "method": {"name": "r²SCAN+rVV10", "program": "dft", "known_error": "In our tests on 74 crystals, 83 quadrupole couplings of various elements lay typically 10% from the measured ones, and within 25% four times in five, though small ones can be far off."}, "notes": ["The gradients are for atoms at rest. Vzz is the tensor's principal value of largest size. A coupling is the size of eQVzz/h, for the isotope's tabulated quadrupole moment Q (Stone, IAEA, INDC(NDS)-0833, 2021). A site's number counts its element's sites in the structure's order.", "Our tests had no ²H, and no ¹⁴N in a molecule. Where water or a CH₃, NH₃ or NH₄ group turns, a measured coupling is an average, and can be far smaller.", "The remaining notes are on the crystal's structure and ground state.", "In a crystal of molecules, the gap in r²SCAN+rVV10 was typically 35 to 45% narrower than by G₀W₀ in our tests."], "caution": "Some of these results are doubtful; see the notes after them.", "structure": {"cell": {"a": 8.132, "b": 8.766, "c": 8.872, "alpha": 95.07, "beta": 105.9, "gamma": 113.71}, "sites": [["C", "2i", 0.044, 0.4329, 0.2719], ["C", "2i", 0.075, 0.8243, 0.6273], ["C", "2i", 0.1198, 0.2379, 0.4987], ["C", "2i", 0.1284, 0.1063, 0.8907], ["C", "2i", 0.1716, 0.8401, 0.9202], ["C", "2i", 0.1916, 0.2803, 0.9418], ["C", "2i", 0.2346, 0.4888, 0.4052], ["C", "2i", 0.2315, 0.0236, 0.9681], ["C", "2i", 0.3585, 0.3751, 0.0727], ["C", "2i", 0.3921, 0.1209, 0.1045], ["C", "2i", 0.4591, 0.2951, 0.1558], ["H", "2i", -0.0055, 0.0325, 0.7932], ["H", "2i", 0.0428, 0.5151, 0.6876], ["H", "2i", 0.0672, 0.4781, 0.1654], ["H", "2i", 0.106, 0.1956, 0.6084], ["H", "2i", 0.1541, 0.9627, 0.6607], ["H", "2i", 0.1096, 0.3417, 0.8806], ["H", "2i", 0.1591, 0.7757, 0.5782], ["H", "2i", 0.2094, 0.1909, 0.456], ["H", "2i", 0.3049, 0.6277, 0.4464], ["H", "2i", 0.3277, 0.4497, 0.36], ["H", "2i", 0.4086, 0.5114, 0.1129], ["H", "2i", 0.4135, 0.6328, 0.74], ["O", "2i", 0.2113, 0.4197, 0.5414], ["O", "2i", 0.249, 0.8664, 0.3028], ["O", "2i", 0.4898, 0.7824, 0.2597], ["O", "2i", 0.4918, 0.0431, 0.1918], ["N", "2i", 0.0553, 0.754, 0.7692], ["N", "2i", 0.2261, 0.7536, 0.0219], ["S", "2i", 0.357, 0.8502, 0.2037]], "relaxed_in": "r²SCAN+rVV10", "starting_structure": "a measured one from the Crystallography Open Database"}, "values": {"sites": {"C1": {"Vzz_1e21_V_per_m2": 3.18, "asymmetry": 0.25}, "C2": {"Vzz_1e21_V_per_m2": 3.47, "asymmetry": 0.21}, "C3": {"Vzz_1e21_V_per_m2": 3.68, "asymmetry": 0.28}, "C4": {"Vzz_1e21_V_per_m2": 3.12, "asymmetry": 0.29}, "C5": {"Vzz_1e21_V_per_m2": 2.76, "asymmetry": 0.5}, "C6": {"Vzz_1e21_V_per_m2": 2.8, "asymmetry": 0.04}, "C7": {"Vzz_1e21_V_per_m2": 3.72, "asymmetry": 0.35}, "C8": {"Vzz_1e21_V_per_m2": -1.24, "asymmetry": 0.96}, "C9": {"Vzz_1e21_V_per_m2": 3.75, "asymmetry": 0.1}, "C10": {"Vzz_1e21_V_per_m2": -3.84, "asymmetry": 0.53}, "C11": {"Vzz_1e21_V_per_m2": 2.62, "asymmetry": 0.29}, "H1": {"Vzz_1e21_V_per_m2": 2.85, "asymmetry": 0.04, "isotope": "2H", "quadrupole_coupling_size_MHz": 0.197, "highest_NQR_line_MHz": 0.149}, "H2": {"Vzz_1e21_V_per_m2": 2.55, "asymmetry": 0.06, "isotope": "2H", "quadrupole_coupling_size_MHz": 0.176, "highest_NQR_line_MHz": 0.135}, "H3": {"Vzz_1e21_V_per_m2": 2.7, "asymmetry": 0.06, "isotope": "2H", "quadrupole_coupling_size_MHz": 0.187, "highest_NQR_line_MHz": 0.143}, "H4": {"Vzz_1e21_V_per_m2": 2.74, "asymmetry": 0.08, "isotope": "2H", "quadrupole_coupling_size_MHz": 0.19, "highest_NQR_line_MHz": 0.146}, "H5": {"Vzz_1e21_V_per_m2": 2.74, "asymmetry": 0.07, "isotope": "2H", "quadrupole_coupling_size_MHz": 0.189, "highest_NQR_line_MHz": 0.145}, "H6": {"Vzz_1e21_V_per_m2": 2.9, "asymmetry": 0.05, "isotope": "2H", "quadrupole_coupling_size_MHz": 0.2, "highest_NQR_line_MHz": 0.153}, "H7": {"Vzz_1e21_V_per_m2": 2.63, "asymmetry": 0.06, "isotope": "2H", "quadrupole_coupling_size_MHz": 0.182, "highest_NQR_line_MHz": 0.139}, "H8": {"Vzz_1e21_V_per_m2": 2.57, "asymmetry": 0.07, "isotope": "2H", "quadrupole_coupling_size_MHz": 0.177, "highest_NQR_line_MHz": 0.136}, "H9": {"Vzz_1e21_V_per_m2": 2.7, "asymmetry": 0.08, "isotope": "2H", "quadrupole_coupling_size_MHz": 0.187, "highest_NQR_line_MHz": 0.143}, "H10": {"Vzz_1e21_V_per_m2": 2.61, "asymmetry": 0.07, "isotope": "2H", "quadrupole_coupling_size_MHz": 0.181, "highest_NQR_line_MHz": 0.139}, "H11": {"Vzz_1e21_V_per_m2": 2.75, "asymmetry": 0.04, "isotope": "2H", "quadrupole_coupling_size_MHz": 0.19, "highest_NQR_line_MHz": 0.145}, "H12": {"Vzz_1e21_V_per_m2": 2.79, "asymmetry": 0.05, "isotope": "2H", "quadrupole_coupling_size_MHz": 0.193, "highest_NQR_line_MHz": 0.147}, "O1": {"Vzz_1e21_V_per_m2": -18.9, "asymmetry": 0.87, "isotope": "17O", "quadrupole_coupling_size_MHz": 11.7, "highest_NQR_line_MHz": 3.16}, "O2": {"Vzz_1e21_V_per_m2": 11.6, "asymmetry": 0.23, "isotope": "17O", "quadrupole_coupling_size_MHz": 7.2, "highest_NQR_line_MHz": 2.14}, "O3": {"Vzz_1e21_V_per_m2": 12.2, "asymmetry": 0.24, "isotope": "17O", "quadrupole_coupling_size_MHz": 7.57, "highest_NQR_line_MHz": 2.24}, "O4": {"Vzz_1e21_V_per_m2": 15.4, "asymmetry": 0.93, "isotope": "17O", "quadrupole_coupling_size_MHz": 9.55, "highest_NQR_line_MHz": 2.55}, "N1": {"Vzz_1e21_V_per_m2": -8.76, "asymmetry": 0.09, "Vzz_axis": "at 82° to its shortest bond (to C)", "isotope": "14N", "quadrupole_coupling_size_MHz": 4.33, "highest_NQR_line_MHz": 3.35}, "N2": {"Vzz_1e21_V_per_m2": 7.02, "asymmetry": 0.32, "Vzz_axis": "at 39° to its shortest bond (to C)", "isotope": "14N", "quadrupole_coupling_size_MHz": 3.47, "highest_NQR_line_MHz": 2.88}, "S": {"Vzz_1e21_V_per_m2": 8.59, "asymmetry": 0.33, "isotope": "33S", "quadrupole_coupling_size_MHz": 14.4, "highest_NQR_line_MHz": 7.34}}}, "ground_state": {"method": "r²SCAN+rVV10", "program": "dft", "energy_above_hull_meV_per_atom": 262, "magnetic_order": "none"}, "notes_on_the_results": {"notes": ["By Löwdin's projections, N1's p orbital along the axis of Vzz holds 1.57 electrons, and the two across it 1.17 each on average; N2's p orbital along the axis of Vzz holds 1.14 electrons, and the two across it 1.50 each on average. These counts move charge from anions to cations, so they compare only between sites with like neighbours, and to about 0.03 electron. In our tests such counts followed large changes of a gradient, but not always those of about 10%.", "Where the asymmetry is near 1, Vzz's sign and axis say little.", "The remaining notes are on the crystal's structure and ground state.", "Its volume ends 7% smaller than in the measured structure from which it began. The calculation leaves out thermal and zero-point expansion."]}, "run_times": {"this_property": ["r²SCAN+rVV10 single point with electric field gradients (60 atoms, 80 k-points): 25 s on 16 vCPUs (AMD EPYC).", "r²SCAN+rVV10 single point (60 atoms, 80 k-points): 59 s on 16 vCPUs (Intel Xeon).", "Together these used 22 vCPU-minutes."]}}